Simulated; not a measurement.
{"formula": "Cu5ZnGa2", "space_group": "I4/mmm", "property": "optical response and colour of a metal", "method": {"name": "r²SCAN", "program": "dft", "known_error": "In our tests on 21 metals, its reflectance near 633 nm missed the measured one by 4 percentage points in the median, but by 19 to 28 in copper, TiN and AuAl₂, and in an earlier test by 38 in VN."}, "notes": ["The spectrum is that of independent particles, without local fields or spin–orbit coupling. The free electrons' damping isn't calculated, but taken as 0.1 eV. The transitions between bands are smeared by 0.1 eV, and their lifetimes, which would smooth peaks and dips, are left out.", "A reflectance is a flat surface's at normal incidence, and the colour is that of its mirror reflection in daylight. They and ε are means over polarisations. The film is free-standing and has that mean ε, and the sunlight is AM1.5G. The sphere is far smaller than the wavelength, and a value for a range is a mean over photon energy.", "r²SCAN puts the filled d bands of Cu too high, so any transitions from them begin too low, in a true metal by some tenths of an eV.", "The lowest plasmon is taken as the first energy at which ε₁ rises through zero with an ε₂ under 2, or under 5 if that zero is sharp. The strongest peak of energy loss can lie far higher. Over 8 eV ε₁ often grazes zero, so the plasmon can be many eV wide, and another zero could have counted. Its energy hasn't been tested against measurement."], "values": {"unscreened_plasma_energy_of_free_electrons_eV": 8.58, "least_unscreened_plasma_energy_over_polarisations_eV": 8.41, "polarisation_of_plasmon_and_onset": "none, as they are those of the mean ε", "lowest_plasmon_eV": 14.93, "interband_onset_eV": null, "reflectance_percent": {"450 nm": 60, "550 nm": 73, "633 nm": 73, "650 nm": 73}, "permittivity_at_633_nm": {"ε1": -16, "ε2": 17}, "interband_ε2": {"0.5 eV": 35, "0.75 eV": 23, "1 eV": 8.3, "1.25 eV": 7.1, "1.5 eV": 13, "2 eV": 15, "3 eV": 7.7, "5 eV": 7.1}, "plasmonic_quality_−ε1/ε2_at_633_nm": 0.95, "colour_CIELAB": {"L*": 88, "a*": -4, "b*": 9, "C*": 10}, "sunlight_absorbed_by_an_opaque_piece_percent": 23, "daylight_through_a_10_nm_film_percent": 27, "width_of_hyperbolic_range_eV": 0.0, "absorption_of_a_small_sphere_in_water_um2_per_um3": {"400 to 700 nm": 21, "700 to 1350 nm": 3.0}, "mean_interband_ε2_from_800_to_2500_nm": 15}, "structure": {"cell": {"a": 5.417, "c": 6.793}, "sites": [["Cu", "2a", 0, 0, 0], ["Cu", "8f", 0.25, 0.25, 0.25], ["Zn", "2b", 0, 0, 0.5], ["Ga", "4c", 0, 0.5, 0]], "relaxed_in": "r²SCAN", "starting_structure": "a calculated one from the Alexandria database"}, "ground_state": {"method": "r²SCAN", "program": "dft", "energy_above_hull_meV_per_atom": 35, "magnetic_order": "none"}, "notes_on_the_results": {"notes": ["The free electrons' plasma energy is 8.58 eV (8.4 across c and 8.9 along c). With the transitions between bands, the lowest plasmon lies at 14.93 eV, where the mean ε₁ rises through zero and ε₂, with the free electrons' part, is 0.99.", "Up to 8 eV, the mean ε₂ of the transitions between bands has local peaks of 17 at 1.8 eV and 11 at 3.7 eV. It is already over 1 at 0.3 eV, the lowest energy that is looked at, so no onset is given. A clear window, in which it stays under 1 just above the plasmon, is looked for only where the plasmon lies under 5 eV.", "At 633 nm, depending on the polarisation, it reflects 72% across c and 74% along c, a contrast of 2 points.", "The absorption of a small sphere of it in water has no strong, clear peak between 0.5 and 5 eV, but rises to 74 μm² per μm³ by 5 eV. The sphere's plasmon needs ε₁ near −3.5 and a small ε₂."]}, "run_times": {"this_property": ["r²SCAN single point with independent-particle optics (8 atoms, 576 k-points, 288-point k-mesh for the optics, 101 bands, k·p interpolation between the k-points): 67 s on 4 vCPUs (AMD EPYC)."]}}